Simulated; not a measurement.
{"formula": "Na3Sr2EuSb2As", "space_group": "Amm2", "property": "magnetic ground state among collinear orders", "method": {"name": "r²SCAN+rVV10", "program": "dft", "known_error": "On compounds whose moments are Eu's in our tests, it told rightly whether a magnet has a net moment or is an antiferromagnet in 40 of 65, gave a net moment to 25 of the 51 antiferromagnets, and gave moments to all 6 that have no magnetic order. Its competing phases and elements may have used any of our builds. Put on one zero, their energies agreed within 0.13 meV per atom in nine of ten, but about one magnetic run in fifty ended in another state."}, "notes": ["The moments are spins alone, and a site's is that within a sphere whose radius is about 0.4 of its atom's shortest bond.", "The values with spin–orbit coupling rest on a further run, with no atom moved and the spins started along c. All the others leave it out.", "r²SCAN can make the volume of a compound of divalent Eu 5% too small.", "r²SCAN puts europium's filled 4f states too high, so the real gap may be much wider than r²SCAN's.", "The ground state's two gaps alone don't show whether spin–orbit coupling has inverted the bands.", "With spin–orbit coupling a gap in r²SCAN+rVV10 is usually too narrow, unless the bands are inverted, so it needn't be nearer the real one than the gap without."], "caution": "Some of these results are doubtful; see the notes after them.", "values": {"magnetic_order": "ferromagnetic", "kind_of_order_is_decided_in_this_method": false, "net_moment_μB_per_formula_unit": 7.0, "magnetisation_T": 0.31, "site_moments_μB": {"Eu": 6.91}, "with_spin_orbit": {"sizes_of_spin_moments_μB": {"Eu": 6.88}, "net_spin_moment_μB_per_formula_unit": 6.98}, "without_it_on_the_same_k_points": {"sizes_of_spin_moments_μB": {"Eu": 6.91}, "net_spin_moment_μB_per_formula_unit": 7.0}, "list_of_orders": [{"order": "parallel spins", "energy_meV_per_magnetic_atom": 0}, {"order": "spins opposed in none of the Eu–Eu pairs at 4.73 Å and all at 8.05 Å", "energy_meV_per_magnetic_atom": 0.6}, {"order": "spins opposed in none of the Eu–Eu pairs at 4.73 Å and half at 8.05 Å", "energy_meV_per_magnetic_atom": 0.9}, {"order": "spins opposed in all of the Eu–Eu pairs at 4.73 Å and all at 8.05 Å", "energy_meV_per_magnetic_atom": 3.2}]}, "structure": {"cell": {"a": 4.734, "b": 13.917, "c": 8.078}, "sites": [["Na", "2a", 0, 0, 0], ["Na", "4d", 0, 0.1171, 0.3513], ["Sr", "4e", 0.5, 0.2016, 0.031], ["Eu", "2b", 0.5, 0, 0.6326], ["Sb", "4d", 0, 0.1645, 0.7322], ["As", "2b", 0.5, 0, 0.2391]], "relaxed_in": "r²SCAN+rVV10", "starting_structure": "a calculated one from the Open Quantum Materials Database"}, "ground_state": {"method": "r²SCAN+rVV10", "program": "dft", "energy_above_hull_meV_per_atom": 23}, "notes_on_the_results": {"notes": ["By their coarse meshes of k-points, the list's energies can be several meV off.", "The magnetic order is undecided, since the lowest states are too close to rank with confidence. One of them has opposed spins and no net moment, and the values are for another.", "This is the lowest state found from seven collinear starts. The list's distances and energies, per Eu, are from rougher runs with fewer k-points, on the structure relaxed from parallel spins. With the full k-points, and relaxed only where that promised a gain, the best other state lies 0.6 meV per Eu higher. The gap depends on the order: in r²SCAN+rVV10 and on the same k-points, another state, with opposed spins and no net moment, has a gap that is 0.10 eV wider. In the rougher runs, an opposed order at +3.2 meV per Eu has a gap in r²SCAN+rVV10 that is 0.18 eV wider than parallel spins'. The list leaves out further states, from +3.6 up."]}}